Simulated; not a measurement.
{"formula": "InTaSe2", "space_group": "P-6m2", "property": "surface energy and work function", "of": {"face": "(1 0 -1 1)", "terminations": ["half a plane of Se, with Se at 1.01 Å and Ta at 1.45 Å beneath it as cut", "half a plane of Se, with In at 0.91 Å beneath it as cut"]}, "method": {"name": "r²SCAN on a slab", "program": "dft", "known_error": "In our r²SCAN tests, work functions were 0.2 eV too low on average and up to 0.7 (37 faces of 16 crystals), and five elements' mean surface energies within 21% of measurement; compounds' are untested."}, "notes": ["The surface stress is rough: in our test on one face of a metal, it went from 0.8 to 1.9 N/m with the mesh and the thickness.", "The cut leaves half of one plane on each side, and a face that ends in a whole plane can have very different values.", "The cut breaks 7.4 Ta–Se (2.59 Å), 5.9 In–In (3.43 Å), 5.9 Ta–Ta (3.43 Å) and 1.5 In–Se (3.01 Å) bonds per nm², for the two new faces together.", "The slab's two sides differ, so its energy and stress are their means, and any pair of numbers is in the order of the terminations.", "The slab is bare and stoichiometric. A learned potential (PET-OMat) chose its cut and starting positions, from which r²SCAN relaxed it, with its middle held. A reconstruction may have been missed, and no other thickness was tried.", "The values leave out spin–orbit coupling."], "caution": "Some of these results are doubtful; see the notes after them.", "values": {"mean_surface_energy_J_per_m2": 0.58, "work_function_eV": [5.05, 4.69], "mean_tensile_surface_stress_averaged_over_directions_N_per_m": 0.4, "outer_atoms_move_out_from_slab_middle_A": [{"Se": 0.06}, {"Se": 0.41}]}, "structure": {"cell": {"a": 3.435, "c": 9.345}, "sites": [["In", "1a", 0, 0, 0], ["Ta", "1d", "1/3", "2/3", 0.5], ["Se", "2g", 0, 0, 0.3225]], "relaxed_in": "r²SCAN", "starting_structure": "a calculated one from the Materials Project", "slab": {"atoms": 48, "thickness_A": 17.0, "surface_cell": {"a": 6.87, "b": 9.96, "gamma": 80.1}}}, "ground_state": {"method": "r²SCAN", "program": "dft", "energy_above_hull_meV_per_atom": 0, "magnetic_order": "none"}, "notes_on_the_results": {"notes": ["Relaxing forms new Ta–Se bonds of 2.52 Å in place of severed ones.", "It moves Se atoms by up to 2.4 Å, so the values are of a face that has rearranged, and may no longer end as it was cut.", "Another cut of this face gives 0.69 J/m², as the mean of its two sides."]}, "run_times": {"this_property": ["The learned potential PET-OMat, first guess at the structure, which DFT may not use (4 atoms): 10 s on 4 vCPUs (AMD EPYC).", "The learned potential PET-OMat, screening and relaxations of candidate slabs, 3 runs (at most 112 atoms): from 46 s (1 face) to 2.0 min (12 faces) on 16 vCPUs (Intel Xeon), summing to 4.0 min.", "r²SCAN relaxation in a fixed cell (8 atoms, 121 k-points, cell with vacuum, 4 steps): 20 s on 4 vCPUs (AMD EPYC).", "r²SCAN relaxation in a fixed cell, 4 runs (cell with vacuum): from 91 s (24 atoms, 44 k-points, 6 steps) to 3.9 min (40 atoms, 24 k-points, 10 steps) on 16 vCPUs (AMD EPYC), summing to 11 min.", "r²SCAN single point, 2 runs: 19 s (8 atoms, 256 k-points, cell with vacuum) and 84 s (4 atoms, 2,208 k-points) on 4 vCPUs (AMD EPYC).", "r²SCAN single point, 7 runs: from 29 s (8 atoms, 1,056 k-points) to 2.6 min (48 atoms, 48 k-points, cell with vacuum) on 16 vCPUs (AMD EPYC), summing to 9.5 min.", "r²SCAN single point (4 atoms, 1,792 k-points): 18 s on 4 vCPUs (AMD EPYC).", "Together these used 6.7 vCPU-hours.", "These runs were for 5 cuts of its faces together."]}}